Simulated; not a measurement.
{"material": "amorphous Al₀.₆Sn₀.₄O₁.₀₃N₀.₄₄ on GaN", "family": "amorphous insulators on GaN and silicon carbide", "design": {"channel": "GaN", "host": "Al", "guest": "Sn", "share": 0.4, "nitrogen": 0.3}, "what": "one cell of amorphous Al₀.₆Sn₀.₄O₁.₀₃N₀.₄₄", "formula": "Al30Sn20N22O52", "method": "Quenched from the melt with the learned potential PET-MAD, which also gave the vibrations, and relaxed with its cell in r²SCAN (our DFT code). The gap with vibrations is from one snapshot, so its difference from the gap at rest is noisy. A gap is at Γ. It passes over one filled level for every 20 anions, and up to as many empty ones that are spread over fewer than ten atoms. The optical permittivity is from r²SCAN in VASP.", "check_against_measurements": {"summary": "Barriers for holes were compared with 18 photoemission values from three groups, mostly of simple oxides on GaN. A change of insulator within one group's values was 0.63 eV off, against 1.03 eV for predicting no change, but among the metal oxides alone it was hardly better than predicting no change. Barriers for electrons failed the same check (1.6 eV off, no better than no change), and oxynitrides, the interface's own dipole and the other properties are unchecked.", "properties": {"barrier for holes": {"bar": "missed, with an error in a change of 0.63 eV, where 0.5 was allowed and predicting no change gives 1.03", "least_change_taken_as_resolved": "0.65 eV"}}, "failed": {"barrier for electrons": "an error in a change of 1.63 eV, against a bar of 0.50 and 1.60 for predicting no change"}}, "caveats": ["By our own rule, a cell is partly crystallised if its cations' strongest Bragg peak is over half a perfect crystal's. Glassy ones have 0.15 to 0.4 of it, and some lie between.", "The hybrid's gaps of these glasses can miss those of real films by about 2 eV either way. Silica's is 9.9 eV against a measured 8.9 (Afanas'ev and Stesmans, 2000), and MgO's barriers on GaN are 2.3 eV for holes and 0.1 for electrons, against a measured 1.2 and 2.8 (Supardan and colleagues, 2019)."], "caution": "Some of these results are doubtful; see the notes after them.", "quench_ps": 14.1, "partly_crystallised": false, "density_g_cm3": 4.07, "optical_permittivity_zz": 4.092, "gap_ev": {"r2scan": 1.736, "hse06": 2.572, "dielectric_dependent_pbe0": 3.257, "dielectric_dependent_pbe0_with_vibrations": 3.333}, "cations": {"Al": {"anions_around": 4.267, "median_bond_angstrom": 1.81}, "Sn": {"anions_around": 4.3, "median_bond_angstrom": 2.081}}, "largest_force_left_ev_angstrom": 0.011, "structure_from_learned_potential": {"lattice_angstrom": [[12.068, 0.0, 0.0], [0.0, 12.068, 0.0], [0.0, 0.0, 12.068]], "sites_fractional": [["O", 0.5759, 0.0445, 0.0198], ["Sn", 0.8267, 0.1754, 0.9563], ["N", 0.8453, 0.9592, 0.192], ["Sn", 0.7747, 0.5867, 0.5811], ["Sn", 0.2321, 0.0417, 0.2425], ["Al", 0.6627, 0.8521, 0.6512], ["Al", 0.4705, 0.8596, 0.4938], ["O", 0.2226, 0.7315, 0.0726], ["O", 0.4513, 0.7947, 0.0848], ["O", 0.4133, 0.5535, 0.0544], ["Al", 0.0292, 0.7209, 0.5198], ["Al", 0.922, 0.9643, 0.054], ["Sn", 0.5712, 0.2138, 0.0889], ["Sn", 0.6043, 0.0148, 0.8597], ["O", 0.0656, 0.2431, 0.474], ["O", 0.2616, 0.5905, 0.883], ["Al", 0.6111, 0.9818, 0.3382], ["O", 0.0299, 0.8795, 0.0196], ["Al", 0.249, 0.7214, 0.5591], ["O", 0.0767, 0.3094, 0.0915], ["O", 0.3519, 0.2503, 0.733], ["Al", 0.9483, 0.3432, 0.7738], ["Al", 0.3915, 0.1821, 0.8561], ["Sn", 0.9558, 0.418, 0.0434], ["Al", 0.0503, 0.1702, 0.145], ["Al", 0.4383, 0.4117, 0.9877], ["Al", 0.6979, 0.7458, 0.4169], ["Sn", 0.9871, 0.9605, 0.5721], ["O", 0.7605, 0.7554, 0.279], ["O", 0.4809, 0.2254, 0.4922], ["O", 0.466, 0.2576, 0.9583], ["O", 0.8219, 0.9919, 0.9545], ["Al", 0.7229, 0.2267, 0.6955], ["N", 0.4519, 0.0524, 0.8168], ["O", 0.133, 0.8042, 0.6008], ["O", 0.0765, 0.6738, 0.7952], ["O", 0.6674, 0.5218, 0.6834], ["Al", 0.9372, 0.2066, 0.4223], ["N", 0.048, 0.0531, 0.2645], ["N", 0.6261, 0.3733, 0.3202], ["N", 0.0112, 0.7414, 0.2216], ["O", 0.6992, 0.9047, 0.4269], ["Al", 0.2098, 0.2702, 0.0304], ["Al", 0.4147, 0.9726, 0.6963], ["Sn", 0.7846, 0.45, 0.3274], ["Al", 0.3217, 0.8213, 0.1503], ["N", 0.9729, 0.1571, 0.2783], ["Sn", 0.7262, 0.7324, 0.9125], ["O", 0.6956, 0.155, 0.568], ["O", 0.8297, 0.6564, 0.8175], ["O", 0.2406, 0.2158, 0.8977], ["N", 0.8714, 0.4957, 0.1748], ["O", 0.597, 0.6465, 0.9541], ["O", 0.539, 0.7548, 0.4083], ["O", 0.3587, 0.9661, 0.155], ["Al", 0.2112, 0.2849, 0.7688], ["O", 0.9939, 0.4834, 0.7828], ["Sn", 0.5099, 0.462, 0.2494], ["Al", 0.4993, 0.9889, 0.1323], ["Sn", 0.8358, 0.9702, 0.7859], ["O", 0.282, 0.9101, 0.7149], ["N", 0.8248, 0.3062, 0.406], ["O", 0.3235, 0.8332, 0.4995], ["O", 0.1824, 0.8853, 0.2075], ["O", 0.5985, 0.2931, 0.7193], ["O", 0.4747, 0.4615, 0.8468], ["Al", 0.5104, 0.6653, 0.0648], ["O", 0.4412, 0.4324, 0.6362], ["O", 0.5265, 0.3803, 0.1058], ["O", 0.1987, 0.1532, 0.12], ["N", 0.743, 0.5866, 0.4157], ["O", 0.0835, 0.52, 0.9884], ["O", 0.2567, 0.2803, 0.5528], ["Sn", 0.1351, 0.848, 0.8194], ["O", 0.3962, 0.5472, 0.3414], ["N", 0.3174, 0.3363, 0.2637], ["N", 0.9029, 0.3208, 0.9183], ["Al", 0.7542, 0.0326, 0.4988], ["Al", 0.5671, 0.4297, 0.7235], ["O", 0.2923, 0.3901, 0.0276], ["N", 0.9919, 0.9441, 0.7384], ["Al", 0.1884, 0.163, 0.4842], ["O", 0.5527, 0.6235, 0.2071], ["O", 0.5028, 0.1224, 0.2036], ["N", 0.7398, 0.1207, 0.8106], ["O", 0.0751, 0.279, 0.718], ["Sn", 0.9736, 0.8965, 0.2984], ["Al", 0.2429, 0.938, 0.5782], ["Al", 0.1007, 0.8033, 0.1149], ["O", 0.7743, 0.952, 0.6233], ["Sn", 0.2183, 0.6143, 0.3006], ["Al", 0.4632, 0.6789, 0.3128], ["Al", 0.1224, 0.5404, 0.8399], ["Al", 0.7338, 0.8553, 0.1743], ["N", 0.7893, 0.7697, 0.0617], ["N", 0.741, 0.214, 0.0987], ["N", 0.9364, 0.6312, 0.5995], ["Sn", 0.3515, 0.5261, 0.7515], ["Al", 0.4094, 0.0996, 0.4502], ["O", 0.4823, 0.9812, 0.4028], ["N", 0.5229, 0.8926, 0.6287], ["Al", 0.9489, 0.6228, 0.7481], ["N", 0.2826, 0.1235, 0.3734], ["N", 0.6961, 0.1049, 0.3564], ["O", 0.605, 0.9166, 0.2074], ["O", 0.7034, 0.7385, 0.5696], ["O", 0.3537, 0.047, 0.5764], ["Al", 0.4, 0.294, 0.5996], ["Sn", 0.8051, 0.1235, 0.228], ["O", 0.3232, 0.6393, 0.6444], ["O", 0.2124, 0.4337, 0.7628], ["O", 0.1597, 0.6567, 0.4558], ["Sn", 0.106, 0.3859, 0.5656], ["O", 0.8443, 0.3028, 0.6863], ["O", 0.1371, 0.0338, 0.5417], ["Sn", 0.8672, 0.6666, 0.173], ["Sn", 0.6556, 0.2512, 0.4333], ["Sn", 0.2443, 0.563, 0.0473], ["O", 0.9615, 0.1106, 0.0477], ["N", 0.2344, 0.3551, 0.2946], ["O", 0.3367, 0.7403, 0.2752], ["O", 0.8973, 0.078, 0.4868], ["N", 0.9636, 0.8429, 0.4541], ["N", 0.6906, 0.868, 0.8095]]}, "structure_after_r2scan": {"lattice_angstrom": [[12.06, 0.034, 0.461], [0.034, 11.925, -0.018], [0.461, -0.018, 12.284]], "sites_fractional": [["O", 0.5681, 0.0334, 0.0171], ["Sn", 0.8227, 0.1675, 0.9548], ["N", 0.8527, 0.9568, 0.1917], ["Sn", 0.7772, 0.5898, 0.5756], ["Sn", 0.228, 0.0491, 0.2489], ["Al", 0.6575, 0.8507, 0.6529], ["Al", 0.4734, 0.8585, 0.4979], ["O", 0.2445, 0.7573, 0.0666], ["O", 0.4709, 0.8063, 0.098], ["O", 0.4164, 0.5594, 0.0494], ["Al", 0.0357, 0.7232, 0.519], ["Al", 0.9289, 0.9652, 0.0505], ["Sn", 0.5631, 0.2042, 0.0862], ["Sn", 0.5901, 0.0133, 0.8569], ["O", 0.0622, 0.2484, 0.4755], ["O", 0.2488, 0.5906, 0.8875], ["Al", 0.6157, 0.9847, 0.3373], ["O", 0.051, 0.8963, 0.0257], ["Al", 0.2497, 0.7207, 0.5677], ["O", 0.0722, 0.309, 0.0853], ["O", 0.3494, 0.2483, 0.7296], ["Al", 0.9451, 0.3351, 0.7732], ["Al", 0.3913, 0.1897, 0.8538], ["Sn", 0.9476, 0.4103, 0.0389], ["Al", 0.0498, 0.1707, 0.1444], ["Al", 0.4398, 0.4162, 0.9896], ["Al", 0.6982, 0.7442, 0.4131], ["Sn", 0.9842, 0.9646, 0.5621], ["O", 0.762, 0.7478, 0.2716], ["O", 0.4799, 0.2274, 0.4911], ["O", 0.4697, 0.2551, 0.9561], ["O", 0.8417, 0.9917, 0.9453], ["Al", 0.7209, 0.2219, 0.6976], ["N", 0.4414, 0.0519, 0.8166], ["O", 0.1317, 0.8122, 0.6045], ["O", 0.0765, 0.6666, 0.7775], ["O", 0.6688, 0.5173, 0.6771], ["Al", 0.9338, 0.2157, 0.4259], ["N", 0.043, 0.0656, 0.2677], ["N", 0.6327, 0.3717, 0.3177], ["N", 0.0147, 0.7395, 0.2095], ["O", 0.7013, 0.9048, 0.422], ["Al", 0.2117, 0.2733, 0.0312], ["Al", 0.4065, 0.9757, 0.6966], ["Sn", 0.7863, 0.4519, 0.3266], ["Al", 0.3289, 0.8185, 0.1596], ["N", 0.9671, 0.1691, 0.2803], ["Sn", 0.7334, 0.7376, 0.9137], ["O", 0.6913, 0.156, 0.57], ["O", 0.8296, 0.6647, 0.8038], ["O", 0.2388, 0.2169, 0.899], ["N", 0.8648, 0.4926, 0.1709], ["O", 0.6074, 0.6467, 0.9581], ["O", 0.5399, 0.7519, 0.4071], ["O", 0.3555, 0.9638, 0.1683], ["Al", 0.2074, 0.2814, 0.773], ["O", 0.989, 0.4769, 0.7737], ["Sn", 0.5183, 0.4569, 0.2483], ["Al", 0.5012, 0.969, 0.1356], ["Sn", 0.8273, 0.9711, 0.7785], ["O", 0.2704, 0.9165, 0.7173], ["N", 0.8213, 0.3191, 0.4219], ["O", 0.327, 0.8332, 0.506], ["O", 0.1669, 0.891, 0.2272], ["O", 0.5974, 0.2914, 0.7276], ["O", 0.47, 0.4639, 0.8451], ["Al", 0.5142, 0.666, 0.0682], ["O", 0.4416, 0.4326, 0.6393], ["O", 0.522, 0.3756, 0.1058], ["O", 0.2012, 0.1572, 0.1231], ["N", 0.7476, 0.5893, 0.4159], ["O", 0.0516, 0.5239, 0.978], ["O", 0.2551, 0.2839, 0.5521], ["Sn", 0.1183, 0.8479, 0.8033], ["O", 0.4063, 0.5402, 0.3486], ["N", 0.3384, 0.3355, 0.2734], ["N", 0.8979, 0.3133, 0.9171], ["Al", 0.751, 0.0325, 0.4966], ["Al", 0.5636, 0.4288, 0.722], ["O", 0.297, 0.388, 0.0255], ["N", 0.9837, 0.949, 0.7252], ["Al", 0.1851, 0.1688, 0.4866], ["O", 0.554, 0.6201, 0.2034], ["O", 0.5022, 0.1112, 0.2058], ["N", 0.7305, 0.1173, 0.8152], ["O", 0.0768, 0.2716, 0.7203], ["Sn", 0.9846, 0.896, 0.2917], ["Al", 0.2397, 0.9408, 0.5808], ["Al", 0.1153, 0.8113, 0.1125], ["O", 0.7679, 0.9524, 0.6196], ["Sn", 0.2211, 0.5907, 0.3176], ["Al", 0.4643, 0.6766, 0.3156], ["Al", 0.1124, 0.5392, 0.842], ["Al", 0.743, 0.8527, 0.1739], ["N", 0.803, 0.7726, 0.0543], ["N", 0.7321, 0.2029, 0.0977], ["N", 0.9382, 0.6275, 0.591], ["Sn", 0.3461, 0.5289, 0.7587], ["Al", 0.4075, 0.1004, 0.4493], ["O", 0.486, 0.9806, 0.4077], ["N", 0.5184, 0.8906, 0.6312], ["Al", 0.95, 0.6158, 0.7362], ["N", 0.2838, 0.1233, 0.3768], ["N", 0.6985, 0.1084, 0.3593], ["O", 0.6151, 0.9185, 0.2095], ["O", 0.7008, 0.74, 0.5653], ["O", 0.3514, 0.0489, 0.5778], ["Al", 0.3939, 0.2982, 0.5978], ["Sn", 0.8078, 0.123, 0.2235], ["O", 0.3236, 0.6431, 0.6523], ["O", 0.2083, 0.4314, 0.7666], ["O", 0.1672, 0.6569, 0.4709], ["Sn", 0.1049, 0.3894, 0.5742], ["O", 0.848, 0.2888, 0.689], ["O", 0.1363, 0.0376, 0.5433], ["Sn", 0.8772, 0.6648, 0.1628], ["Sn", 0.6549, 0.255, 0.4385], ["Sn", 0.2378, 0.5683, 0.056], ["O", 0.9549, 0.1155, 0.057], ["N", 0.2475, 0.3409, 0.2794], ["O", 0.3373, 0.7301, 0.2758], ["O", 0.8947, 0.0803, 0.4823], ["N", 0.9782, 0.8439, 0.4477], ["N", 0.6847, 0.8676, 0.8102]]}, "notes_on_the_results": {"known_limit": "Against 12 measured cases on GaN and SiC, ten of this method's conduction edges were within about 0.8 eV, as often high as low. MgO's was about 3 eV too low, and that of an oxide of Al and Ti 1.5 eV too high. So a change in the barrier for electrons between insulators was no better than predicting none. "}, "run_times": ["r²SCAN and HSE06 on the channel's crystal in our DFT code (4 atoms): 11 s on 16 vCPUs (Intel Xeon).", "melt, quench and vibrations of the glass with PET-MAD, 6 runs (124 atoms): 1,227 to 1,915 s each on 4 vCPUs (AMD EPYC, Intel Xeon).", "r²SCAN relaxation of the glass in our DFT code, 6 runs (124 atoms): 236 to 917 s each on 16 vCPUs (Intel Xeon).", "levels of the glass in our DFT code, once with HSE06 and twice with dielectric-dependent PBE0, 6 runs (124 atoms): 393 to 1,036 s each on 16 vCPUs (Intel Xeon).", "melt and quench of the insulator on the channel with PET-MAD, 10 runs (307 atoms): 857 to 1,522 s each on 16 vCPUs (AMD EPYC, Intel Xeon).", "r²SCAN relaxation of the stack in our DFT code, 10 runs (397 atoms): 455 to 1,430 s each on 16 vCPUs (Intel Xeon)."]}